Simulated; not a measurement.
{"formula": "Sc6SiSe5", "space_group": "C2/m", "property": "orbital make-up of the electronic states", "method": {"name": "r²SCAN, with Löwdin's projections of the states", "program": "our DFT code", "known_error": "In our tests on 61 crystals, our DFT code and VASP agreed within 0.05 eV on a centre and 1 point on a share nine times in ten, but another choice of orbitals often changes a share by 10 to 60% of itself, and typically moves a centre by 0.1 eV, or by 0.3 for an early metal's d and 0.7 for a metal's p."}, "notes": ["Our DFT code projects the states on free atoms' orbitals, made orthogonal by Löwdin's method, and our own script averages over energy, so counts and shares are approximate.", "A shell's centre is the mean energy of the middle 80% of its filled states, over all its element's atoms, and its marks are the means around their 10% and 90% points. Its count includes its share of the bonds, so a formally empty shell has one too.", "Energies are from the Fermi level, and states are counted down to −17 eV. A shell may have gaps between its marks, so its centre is a mean and needn't be a level. Weight in a distant band can pull a mark far out, and the centre too.", "Densities of states are of both spins, and are converged to about 5%, except beside narrow peaks and in dips. Those at the Fermi level are averaged over about 0.1 eV, so beside a steep edge they take in its tail.", "The rest of the states lies in shells that aren't named, such as most elements' outer s, or in no orbital, as between the atoms. Most metals' empty p shells aren't projected on, so their neighbours' counts and shares take in part of that weight.", "The d shell of Sc is wide enough to take in part of the neighbours' states, so its weight in the filled states and at the Fermi level can be too high.", "These states are calculated without spin–orbit coupling, which would split Se 4p."], "values": {"filled_shells": {"Sc 3d": {"electrons_per_atom": 1.9, "centre_eV": -3.11, "lower_mark_eV": null, "upper_mark_eV": -0.2}, "Si 3p": {"electrons_per_atom": 3.4, "centre_eV": -2.48, "lower_mark_eV": -4.8, "upper_mark_eV": -2.1}, "Se 4p": {"electrons_per_atom": 4.8, "centre_eV": -4.95, "lower_mark_eV": -6.3, "upper_mark_eV": -3.7}}, "states_at_the_fermi_level_per_eV_per_atom": 0.5, "mean_states_per_eV_per_atom_in_ranges_from_the_fermi_level": {"−1.5 to 0 eV": 0.22, "−0.3 to 0 eV": 0.46, "0 to 0.3 eV": 0.47, "0 to 1.5 eV": 0.95}, "shares_at_the_fermi_level_percent": {"Sc 3d": 88, "Se 4p": 5, "Si 3p": 1, "the rest": 6}, "states_at_the_fermi_level_per_eV_per_atom_of_its_element": {"Sc 3d": 0.89, "Si 3p": 0.048, "Se 4p": 0.06}}, "structure": {"cell": {"a": 6.697, "b": 11.611, "c": 6.709, "beta": 109.38}, "sites": [["Sc", "4i", 0.236, 0, 0.7616], ["Sc", "8j", 0.2371, 0.1576, 0.2388], ["Si", "2a", 0, 0, 0], ["Se", "2d", 0, 0.5, 0.5], ["Se", "4g", 0, 0.3337, 0], ["Se", "4h", 0, 0.1707, 0.5]], "relaxed_in": "r²SCAN", "starting_structure": "a calculated one from the Alexandria database"}, "ground_state": {"method": "r²SCAN", "program": "our DFT code", "energy_above_hull_meV_per_atom": 0, "magnetic_order": "none"}, "notes_on_the_results": {"notes": ["Part of Sc 3d lies far down, among the s bands, which pull its lower mark down to −8.2 eV, so that isn't given as a value.", "Within 1.5 eV of the Fermi level the density of states, per eV and atom and averaged over about 0.1 eV, is highest (1.87) at the upper end of that range. Within 1.5 eV of the Fermi level it is lowest (0.015) at the lower end of that range."]}, "run_times": {"this_property": ["Our DFT code, r²SCAN single point with density of states (12 atoms, 294 k-points, 1,584-point k-mesh for the density of states): 46 s on 16 vCPUs (AMD EPYC)."]}}